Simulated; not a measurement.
{"formula": "Pb3Bi2S6", "space_group": "Cmcm", "property": "relaxed structure and ground state", "method": {"name": "PBE0", "program": "dft", "in_general": "The crystal is relaxed with density functional theory in a plane-wave PAW code, using PBE0, a hybrid functional with a quarter of exact exchange, with spin. DFT starts from a learned potential's guess (PET-MAD or PET-OMat) where that lies near the starting structure, and from the starting structure too where the guess goes far. A few collinear magnetic orders are tried wherever a moment survives, and the relaxation keeps the starting symmetry unless such an order lowers it. All this is at 0 K, for perfectly ordered crystals, without zero-point energy, spin–orbit coupling, a Hubbard U or long-range dispersion forces. Here r²SCAN relaxes each crystal first and searches its magnetic orders. PBE0 then relaxes it again on a coarser k-mesh, and its energy is corrected to the usual mesh by the change that r²SCAN shows between the two. In HSE06, where we tested it, that leaves an error of about 2 meV per atom in an insulator, and up to 20 in a metal. Where both functionals give a crystal no moments and a gap of over 0.15 eV, and r²SCAN shows that the coarser mesh displaces its structure, that is corrected in the same way.", "caveats": ["Here k is in the reciprocal axes of the conventional cell. PBE0 is meant for wide gaps. In our tests, those that it put under 5 eV were 0.5 eV too wide on average, though ZnO's and AgCl's were a little too narrow.", "Spin–orbit coupling, which is left out, may narrow this gap. In our tests on 266 insulators with bismuth, pooled over methods from PBE and r²SCAN to hybrids and G₀W₀, it took 0.45 eV off the gap in the median, and up to 1.7.", "The real crystal has Pb and Bi mixed almost equally on two sites. This is an ordered model of it, with Bi on the one that it seems to prefer."]}, "values": {"volume_Å3_per_atom": 26.2, "density_g_per_cm3": 7.1, "formation_energy_eV_per_atom": -0.469, "band_gap_eV": 1.8, "least_direct_gap_eV": 1.8, "magnetic_order": "none"}, "structure": {"cell": {"a": 4.103, "b": 13.52, "c": 20.777}, "sites": [["Pb", "4c", 0, 0.1896, 0.25], ["Bi", "8f", 0, 0.0852, 0.6325], ["Pb", "8f", 0, 0.3585, 0.5487], ["S", "4a", 0, 0, 0], ["S", "4c", 0, 0.8322, 0.25], ["S", "8f", 0, 0.2719, 0.107], ["S", "8f", 0, 0.455, 0.6634]], "relaxed_in": "PBE0", "starting_structure": "a guess, made by exchanging Pb and Bi on two sites of an entry of the Crystallography Open Database", "before_relaxation": {"space_group": "Cmcm", "cell": {"a": 4.09, "b": 13.58, "c": 20.51}, "sites": [["Pb", "4c", 0, 0.1632, 0.25], ["Bi", "8f", 0, 0.082, 0.6428], ["Pb", "8f", 0, 0.3622, 0.5441], ["S", "4a", 0, 0, 0], ["S", "4c", 0, 0.81, 0.25], ["S", "8f", 0, 0.275, 0.087], ["S", "8f", 0, 0.457, 0.673]]}}, "notes_on_the_results": {"notes": ["Relaxed Pb₃Bi₂S₆: space group Cmcm, 22 atoms in the primitive cell, 26.20 Å³ per atom, 7.10 g/cm³", "Neighbours: Pb1 has 8 S (2 at 2.81, 2 at 3.17 and 4 at 3.36 Å, the nearest two 94° apart). Bi has 6 S at 2.68 to 2.98 Å [BiS₆ octahedron, uneven bonds, angles 84 to 95°]. Pb2 has 5 S (1 at 2.72, 2 at 2.96 and 2 at 2.98 Å) [PbS₅ square pyramid; 1 more S at 3.44 Å]. S1 has 4 Pb at 2.98 Å and 2 Bi at 2.98 Å. S2 has 2 Bi at 2.68 Å and 2 Pb at 2.81 Å. S3 has 2 Bi at 2.87 Å and 3 Pb (2 at 2.96 and 1 at 3.17 Å). S4 has 3 Pb (1 at 2.72 and 2 at 3.36 Å) and 2 Bi at 2.78 Å.", "DFT ends in this structure both from the starting structure and from a learned potential's guess. Those two relaxations were in r²SCAN, from whose result PBE0 went on.", "Formation energy: −0.469 eV per atom, from fcc Pb (space group Fm-3m), rhombohedral Bi (space group R-3m) and orthorhombic S₈ (space group Fddd).", "Magnetism: no moments.", "r²SCAN had relaxed the crystal to 26.28 Å³ per atom.", "Band gap (PBE0): 1.80 eV, direct, at the zone-boundary point k = (0, 1, 0). Spin–orbit coupling, which is left out, may narrow this gap. In our tests on 266 insulators with bismuth, pooled over methods from PBE and r²SCAN to hybrids and G₀W₀, it took 0.45 eV off the gap in the median, and up to 1.7. On this structure r²SCAN's gap is 0.98 eV, and direct. Here k is in the reciprocal axes of the conventional cell. PBE0 is meant for wide gaps. In our tests, those that it put under 5 eV were 0.5 eV too wide on average, though ZnO's and AgCl's were a little too narrow."]}, "run_times": {"this_calculation": ["The learned potential PET-MAD, first guess at the structure, which DFT may not use (22 atoms): 9 s on 4 vCPUs (Intel Xeon).", "r²SCAN single point, 3 runs (22 atoms): from 12 s (20 k-points) to 33 s (24 k-points, spin-polarised) on 4 vCPUs (AMD EPYC), summing to 77 s.", "r²SCAN single point (22 atoms, 96 k-points): 29 s on 16 vCPUs (Intel Xeon).", "r²SCAN relaxation, 5 runs (22 atoms): from 8 s (24 k-points, 5 steps) to 15 s (40 k-points, 7 steps) on 16 vCPUs, summing to 56 s.", "PBE0 relaxation (22 atoms, 20 k-points, 7 steps): 2.4 min on 32 vCPUs (Intel Xeon).", "r²SCAN single point with band energies, 2 runs (22 atoms, 48 k-points): 15 s (bands at 13 k-points) and 22 s (bands at 62 k-points) on 16 vCPUs.", "PBE0 single point (22 atoms, 20 k-points): 40 s on 32 vCPUs (Intel Xeon).", "PBE0 single point with band energies (22 atoms, 20 k-points, bands at 4 k-points): 63 s on 32 vCPUs (Intel Xeon).", "Together these used 2.8 vCPU-hours."]}}